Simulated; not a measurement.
{"formula": "PuIr2Si2", "space_group": "P4/nmm", "property": "Mössbauer parameters", "of": {"nucleus": "193Ir"}, "method": {"name": "r²SCAN", "program": "dft", "known_error": "These runs use the DFT code's usual PAW data, as the ground state did."}, "notes": ["The hyperfine field rests on the calculated magnetic order, leaves out its orbital and dipolar parts, which can be as large, and isn't given as a value. It has hardly been tested at this nucleus, and may be several times off.", "Spin–orbit coupling is left out, which can move the gradients at and beside Pu and Ir. In our tests it moved some heavy elements' by next to nothing, and Bi's in Bi₂Se₃ by over half.", "The gradients are those of the magnetic state, whose order, uneven filling of the orbitals or slight distortion can give a site a gradient or an asymmetry that the structure's symmetry forbids.", "The remaining notes are on the crystal's structure and ground state.", "A real form can lie above another if it is made at high pressure or temperature. DFT can also misrank two forms, as r²SCAN puts rutile above anatase, and hcp Co above bcc.", "A partly filled 5f shell has several states in r²SCAN, and a calculation can end in one that is up to 0.1 eV per atom above the lowest, with another gap and another ranking of the magnetic orders. In our tests, r²SCAN's volumes for metals with moments on plutonium ran from 6% too small to 10% too large.", "The ground state's moments on plutonium are the spins alone, without the orbital moments that spin–orbit coupling brings. The real moments on plutonium, and their order, may be quite different, and in many such metals they vanish.", "DFT can miss strong correlation in the 5f bands of plutonium, so the real states at the Fermi level may be quite different.", "r²SCAN can give a metal moments that are too large, or that the real one lacks, and can choose the wrong order."], "caution": "Some of these results are doubtful; see the notes after them.", "structure": {"origin_choice": 2, "cell": {"a": 4.139, "c": 9.815}, "sites": [["Pu", "2c", 0.25, 0.25, 0.2558], ["Ir", "2a", 0.75, 0.25, 0], ["Ir", "2c", 0.25, 0.25, 0.627], ["Si", "2b", 0.75, 0.25, 0.5], ["Si", "2c", 0.25, 0.25, 0.8701]], "relaxed_in": "r²SCAN", "starting_structure": "a calculated one from the Materials Project"}, "values": {"sites": {"Ir1": {"isomer_shift_mm_per_s": 0.05, "quadrupole_splitting_mm_per_s": 0.82, "Vzz_1e21_V_per_m2": 5.28, "asymmetry": 0.09, "Vzz_axis": "along c", "contact_hyperfine_field_T": null}, "Ir2": {"isomer_shift_mm_per_s": 1.39, "quadrupole_splitting_mm_per_s": 0.39, "Vzz_1e21_V_per_m2": 2.32, "asymmetry": 0.72, "Vzz_axis": "at right angles to c", "contact_hyperfine_field_T": null}}, "mean_isomer_shift_mm_per_s": 0.72}, "ground_state": {"method": "r²SCAN", "program": "dft", "energy_above_hull_meV_per_atom": 34, "magnetic_order": "antiferromagnetic"}, "notes_on_the_results": {"notes": ["The parameters are for atoms at rest. Velocities are for the γ ray of 73 keV. The splitting has the sign of eQVzz, for the ground level's tabulated quadrupole moment Q of +751 mb (Stone, IAEA, INDC(NDS)-0833, 2021). A site's number counts its element's sites in the structure's order.", "At Ir1 the calculation gives a contact hyperfine field of size 5.5 T.", "At Ir2, a coarser mesh of k-points changes the quadrupole splitting by 0.02 mm/s.", "At Ir2 the calculation gives a contact hyperfine field of size 0.1 T.", "By Löwdin's projections in the DFT code, Ir1's d orbitals hold 8.04 electrons, and dxy + dx²−y² − (dxz + dyz)/2 − dz² is −0.17, with z along the axis of Vzz; Ir2's d orbitals hold 8.07 electrons, and dxy + dx²−y² − (dxz + dyz)/2 − dz² is +0.02, with z along the axis of Vzz. These counts move charge from anions to cations, so they compare only between sites with like neighbours, and to about 0.03 electron. A positive imbalance makes Vzz more positive, but uneven p orbitals, which aren't counted, often outweigh it.", "The isomer shift is against Ir metal, from the density at the nucleus by a straight line that is fitted to the measured shifts of 7 sites. So few sites make the known error itself unsure, and five of them are complex ions, which we calculated in salts of our own choice.", "The remaining notes are on the crystal's structure and ground state.", "The crystal lies 34 meV per atom above another structure of this formula, one built by analogy with a form of UIr₂Si₂, in space group I4/mmm.", "In its magnetic order, a distortion strains the crystal by up to 0.3% and shifts atoms by up to 0.02 Å, which is averaged out in the structure that is given."]}, "run_times": {"this_property": ["r²SCAN single point with electric field gradients (20 atoms, 540 k-points, spin-polarised): 96 s on 16 vCPUs (Intel Xeon).", "r²SCAN single point with electric field gradients on a coarser k-mesh as a check (20 atoms, 252 k-points, spin-polarised): 4.1 min on 16 vCPUs (Intel Xeon).", "r²SCAN single point (20 atoms, 252 k-points, spin-polarised): 93 s on 16 vCPUs (AMD EPYC).", "Together these used 1.9 vCPU-hours."]}}